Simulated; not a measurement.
{"material": "amorphous ZrO₂ on In₂AsP", "family": "amorphous insulators on silicon, germanium and other cubic channels", "design": {"channel": "In2AsP", "host": "Zr", "guest": null, "share": 0.4, "nitrogen": 0}, "what": "one periodic stack of amorphous ZrO₂ and In₂AsP(001), with two interfaces", "formula": "In48Zr48As20O108P20", "method": "A stack is periodic, with two abrupt interfaces on In₂AsP(001), and has no native oxide, interlayer, hydrogen or fixed charge. Both of the channel's faces end in In. The insulator has just enough extra anions to take the electrons of the faces' cut bonds. The channel is an unstrained, ordered cell of eight atoms, and not a random alloy. The insulator was melted and quenched between the faces by the learned potential PET-MAD, with every mass set to 25 u, under restraints that keep the channel whole, its back bonds free of anions, the anions apart and the film unpolarised. Then r²SCAN relaxed it for up to about eight steps at one k-point, with the channel's inner planes held, and lined up the two sides by the potentials at their atoms. The insulator's edges are medians over 6 cells of the glass alone, which PET-MAD quenched and r²SCAN relaxed. They are from PBE0 with 1/ε∞ of exact exchange, in one snapshot of PET-MAD's zero-point and 300 K vibrations. The channel's edges are HSE06's at r²SCAN's lattice, with the valence edge raised as spin–orbit coupling raises r²SCAN's. The code is our DFT code, but for the channel's lattice and spin–orbit shift and the glass's ε∞, which are VASP's.", "check_against_measurements": {"summary": "This method failed its check, against internal photoemission from one group on 12 channels and photoemission from seven groups on silicon. Between channels, a change in the insulator's conduction edge over the channel's valence edge was 0.68 eV off (root mean square), where 0.5 was allowed and predicting no change gives 0.70. A change of insulator was 0.69 eV off for electrons, against 0.64, and 0.87 for holes, against 0.92. Without silica, both were about twice as far off as predicting no change. Against internal photoemission, the conduction edges of insulators other than silica lay 0.5 eV too low on silicon, on average, and 0.5 eV too high on germanium. Barriers for holes were 0.7 eV too high on average, and Al₂O₃'s and HfO₂'s on silicon 0.9 to 2.3 eV too high. Nine of the alloy channels weren't compared, SiGe among them. The channel's gap, which the barrier for electrons subtracts, is unchecked, as are the density, the permittivity and the bonds.", "properties": {}}, "caveats": ["The potential feels no long-range field, and it sets where the ions near the interface end up, and so the interface's dipole. Melting eight pairs again in r²SCAN moved their mean barriers by up to 0.7 eV, and the standard errors leave that out.", "A stack has a gap if r²SCAN gives it over 0.3 eV at its one k-point. The others are averaged in, and the mean is unsound if they are the majority.", "By our own rule, a cell is partly crystallised if its cations' strongest Bragg peak is over half a perfect crystal's. Glassy ones have 0.15 to 0.4 of it, and some lie between.", "The hybrid's gaps of these glasses can miss those of real films by about 2 eV either way. Silica's is 9.9 eV against a measured 8.9 (Afanas'ev and Stesmans, 2000)."], "this_stack": {"electron_barrier_ev": 2.387, "hole_barrier_ev": 2.318, "r2scan_gap_at_one_k_point_ev": 1.581}, "mean_of_all_stacks": {"electron_barrier_ev": 2.43, "hole_barrier_ev": 2.275, "percent_with_a_gap": 100.0}, "partly_crystallised": false, "strongest_bragg_peak_of_the_cations": 0.343, "mean_atom_of_the_channel_faces": {"bonds_to_insulator_anions": 2.25, "bonds_to_insulator_cations": 0.0, "bonds_along_the_face": 0.0, "share_with_under_four_bonds": 0.062}, "largest_force_left_ev_angstrom": 0.053, "quench_ps": 13.8, "structure_from_learned_potential": {"lattice_angstrom": [[12.012, 0.0, 0.0], [0.0, 12.012, 0.0], [0.0, 0.0, 31.635]], "sites_fractional": [["In", 0.043, 0.0151, 0.486], ["In", 0.2472, 0.3013, 0.4915], ["In", 0.0303, 0.5441, 0.4817], ["In", 0.265, 0.7648, 0.4682], ["In", 0.4852, 0.9875, 0.472], ["In", 0.7892, 0.2795, 0.462], ["In", 0.4968, 0.5063, 0.4781], ["In", 0.7272, 0.7312, 0.46], ["P", 0.1266, 0.3898, 0.4312], ["As", 0.3647, 0.1428, 0.4361], ["P", 0.1321, 0.8896, 0.4282], ["As", 0.3859, 0.6282, 0.4236], ["P", 0.6211, 0.3757, 0.4299], ["As", 0.8957, 0.1182, 0.4278], ["P", 0.6216, 0.882, 0.4235], ["As", 0.8877, 0.6222, 0.4242], ["In", 0.0126, 0.2572, 0.3813], ["In", 0.2541, 0.0136, 0.3811], ["In", 0.0116, 0.7584, 0.3796], ["In", 0.2472, 0.5009, 0.3805], ["In", 0.5013, 0.2456, 0.3821], ["In", 0.7536, 0.0084, 0.3797], ["In", 0.5077, 0.7536, 0.3765], ["In", 0.7454, 0.4981, 0.3797], ["P", 0.125, 0.125, 0.3322], ["As", 0.375, 0.375, 0.3322], ["P", 0.125, 0.625, 0.3322], ["As", 0.375, 0.875, 0.3322], ["P", 0.625, 0.125, 0.3322], ["As", 0.875, 0.375, 0.3322], ["P", 0.625, 0.625, 0.3322], ["As", 0.875, 0.875, 0.3322], ["In", 0.004, 0.0, 0.2848], ["In", 0.246, 0.25, 0.2848], ["In", 0.004, 0.5, 0.2848], ["In", 0.246, 0.75, 0.2848], ["In", 0.504, 0.0, 0.2848], ["In", 0.746, 0.25, 0.2848], ["In", 0.504, 0.5, 0.2848], ["In", 0.746, 0.75, 0.2848], ["P", 0.125, 0.375, 0.2373], ["As", 0.375, 0.125, 0.2373], ["P", 0.125, 0.875, 0.2373], ["As", 0.375, 0.625, 0.2373], ["P", 0.625, 0.375, 0.2373], ["As", 0.875, 0.125, 0.2373], ["P", 0.625, 0.875, 0.2373], ["As", 0.875, 0.625, 0.2373], ["In", 0.004, 0.25, 0.1898], ["In", 0.246, 0.0, 0.1898], ["In", 0.004, 0.75, 0.1898], ["In", 0.246, 0.5, 0.1898], ["In", 0.504, 0.25, 0.1898], ["In", 0.746, 0.0, 0.1898], ["In", 0.504, 0.75, 0.1898], ["In", 0.746, 0.5, 0.1898], ["P", 0.125, 0.125, 0.1424], ["As", 0.375, 0.375, 0.1424], ["P", 0.125, 0.625, 0.1424], ["As", 0.375, 0.875, 0.1424], ["P", 0.625, 0.125, 0.1424], ["As", 0.875, 0.375, 0.1424], ["P", 0.625, 0.625, 0.1424], ["As", 0.875, 0.875, 0.1424], ["In", 0.0016, 0.0034, 0.0938], ["In", 0.2461, 0.2501, 0.0929], ["In", 0.0055, 0.4989, 0.0961], ["In", 0.2478, 0.7539, 0.0948], ["In", 0.5081, 0.9995, 0.0915], ["In", 0.7486, 0.2406, 0.0937], ["In", 0.4987, 0.5064, 0.0964], ["In", 0.7476, 0.7493, 0.0957], ["P", 0.1226, 0.3799, 0.0474], ["As", 0.379, 0.1277, 0.0417], ["P", 0.1333, 0.8849, 0.0469], ["As", 0.3803, 0.6359, 0.0459], ["P", 0.6224, 0.3763, 0.0529], ["As", 0.8674, 0.1094, 0.0408], ["P", 0.6374, 0.8697, 0.0434], ["As", 0.8836, 0.6294, 0.0501], ["In", 0.9944, 0.2541, 0.0023], ["In", 0.2271, 0.0229, 0.996], ["In", 0.021, 0.7483, 0.004], ["In", 0.2348, 0.5213, 0.0021], ["In", 0.4763, 0.2988, 0.0043], ["In", 0.7886, 0.9399, 0.9903], ["In", 0.5401, 0.722, 0.999], ["In", 0.7535, 0.4921, 0.0094], ["Zr", 0.235, 0.5498, 0.5507], ["O", 0.9115, 0.8316, 0.9636], ["O", 0.8725, 0.3843, 0.9855], ["O", 0.3421, 0.4349, 0.8503], ["O", 0.8687, 0.3943, 0.8576], ["O", 0.0438, 0.1427, 0.7875], ["Zr", 0.9797, 0.0015, 0.8305], ["O", 0.3386, 0.9493, 0.6836], ["O", 0.9373, 0.2816, 0.6973], ["Zr", 0.3573, 0.5912, 0.7503], ["O", 0.9789, 0.8271, 0.6068], ["O", 0.7382, 0.2249, 0.9108], ["O", 0.1331, 0.8822, 0.6566], ["O", 0.2899, 0.5559, 0.9165], ["O", 0.5278, 0.323, 0.9419], ["O", 0.8021, 0.9089, 0.6587], ["Zr", 0.6532, 0.6098, 0.9095], ["Zr", 0.898, 0.5499, 0.8231], ["O", 0.7682, 0.1388, 0.7141], ["O", 0.5769, 0.551, 0.7361], ["Zr", 0.8402, 0.6483, 0.7236], ["Zr", 0.2148, 0.1128, 0.7987], ["O", 0.4015, 0.8473, 0.5026], ["O", 0.7514, 0.7516, 0.9059], ["O", 0.2276, 0.0055, 0.9302], ["O", 0.2686, 0.268, 0.9161], ["O", 0.2359, 0.6958, 0.7643], ["O", 0.0106, 0.4786, 0.6186], ["O", 0.6223, 0.7371, 0.5626], ["Zr", 0.9028, 0.3908, 0.9222], ["Zr", 0.4817, 0.0859, 0.8428], ["O", 0.1122, 0.4351, 0.5341], ["O", 0.0735, 0.8739, 0.5335], ["Zr", 0.9809, 0.6454, 0.611], ["Zr", 0.1799, 0.4316, 0.8225], ["O", 0.3087, 0.4639, 0.6016], ["Zr", 0.9325, 0.1349, 0.734], ["Zr", 0.3766, 0.3911, 0.9162], ["O", 0.4176, 0.4055, 0.7494], ["O", 0.3497, 0.4502, 0.5089], ["O", 0.7847, 0.5125, 0.7699], ["O", 0.9181, 0.8382, 0.8255], ["O", 0.9647, 0.6522, 0.7754], ["O", 0.5961, 0.51, 0.5759], ["O", 0.703, 0.7207, 0.7709], ["O", 0.13, 0.8964, 0.8211], ["Zr", 0.9106, 0.8036, 0.8956], ["O", 0.7435, 0.5861, 0.8476], ["O", 0.008, 0.0373, 0.6928], ["O", 0.895, 0.0099, 0.5201], ["Zr", 0.4552, 0.3485, 0.8103], ["O", 0.6481, 0.595, 0.4931], ["O", 0.795, 0.4533, 0.5812], ["O", 0.7592, 0.9249, 0.5802], ["O", 0.3819, 0.2971, 0.6835], ["Zr", 0.4569, 0.5494, 0.6103], ["O", 0.2781, 0.2548, 0.5564], ["O", 0.3231, 0.778, 0.8746], ["O", 0.4984, 0.192, 0.7869], ["O", 0.9874, 0.2496, 0.9306], ["O", 0.3164, 0.0545, 0.8454], ["Zr", 0.3426, 0.2909, 0.6165], ["O", 0.5612, 0.6993, 0.8567], ["O", 0.1341, 0.6441, 0.9732], ["O", 0.8859, 0.3696, 0.5014], ["O", 0.1969, 0.1582, 0.727], ["Zr", 0.7754, 0.8718, 0.7859], ["Zr", 0.1237, 0.6219, 0.9058], ["O", 0.1448, 0.0304, 0.5916], ["O", 0.6007, 0.4155, 0.8271], ["Zr", 0.4595, 0.0068, 0.6442], ["O", 0.3255, 0.8597, 0.5933], ["Zr", 0.7986, 0.3772, 0.7226], ["Zr", 0.6665, 0.1655, 0.7709], ["O", 0.9583, 0.6459, 0.8725], ["O", 0.8089, 0.6929, 0.6008], ["O", 0.2824, 0.9863, 0.7613], ["Zr", 0.9562, 0.2816, 0.824], ["Zr", 0.1852, 0.9894, 0.7046], ["Zr", 0.1555, 0.863, 0.5922], ["O", 0.7134, 0.9682, 0.9326], ["O", 0.6896, 0.3838, 0.6686], ["O", 0.2347, 0.4744, 0.7651], ["O", 0.2742, 0.2708, 0.7948], ["O", 0.4859, 0.9577, 0.802], ["Zr", 0.6883, 0.0017, 0.6903], ["Zr", 0.628, 0.5865, 0.801], ["Zr", 0.2195, 0.9087, 0.8783], ["Zr", 0.7615, 0.0733, 0.8837], ["O", 0.8668, 0.8237, 0.7315], ["O", 0.8751, 0.0176, 0.778], ["Zr", 0.0467, 0.3461, 0.6544], ["Zr", 0.8988, 0.8673, 0.5485], ["O", 0.1824, 0.2528, 0.6323], ["Zr", 0.5247, 0.3964, 0.6982], ["Zr", 0.4422, 0.9329, 0.7436], ["O", 0.9124, 0.972, 0.8898], ["Zr", 0.6305, 0.3356, 0.8914], ["O", 0.1764, 0.6384, 0.4992], ["O", 0.4361, 0.5515, 0.6798], ["O", 0.9911, 0.2678, 0.5925], ["O", 0.8776, 0.5007, 0.6965], ["O", 0.1406, 0.6695, 0.589], ["Zr", 0.7372, 0.6097, 0.5502], ["O", 0.6269, 0.0756, 0.6378], ["Zr", 0.5556, 0.6888, 0.6951], ["O", 0.8907, 0.1454, 0.8509], ["Zr", 0.6579, 0.0572, 0.5731], ["O", 0.4112, 0.1392, 0.6145], ["Zr", 0.1294, 0.1789, 0.5722], ["O", 0.122, 0.1494, 0.9785], ["O", 0.7169, 0.6872, 0.6787], ["O", 0.6676, 0.9822, 0.7564], ["O", 0.1062, 0.2947, 0.8548], ["O", 0.175, 0.5891, 0.8448], ["Zr", 0.2643, 0.318, 0.7282], ["O", 0.9644, 0.6933, 0.674], ["O", 0.5279, 0.001, 0.8927], ["O", 0.0866, 0.87, 0.7348], ["O", 0.4761, 0.2627, 0.8674], ["O", 0.0941, 0.7981, 0.9025], ["O", 0.7145, 0.9225, 0.8459], ["O", 0.3552, 0.4097, 0.9805], ["O", 0.5081, 0.5161, 0.8986], ["O", 0.6333, 0.3161, 0.7408], ["Zr", 0.1372, 0.1758, 0.9129], ["Zr", 0.3935, 0.6252, 0.8674], ["Zr", 0.6832, 0.8015, 0.621], ["O", 0.6885, 0.2256, 0.5751], ["O", 0.3863, 0.6412, 0.5608], ["O", 0.9363, 0.5811, 0.5449], ["O", 0.4413, 0.5864, 0.8046], ["O", 0.1553, 0.4007, 0.6943], ["Zr", 0.609, 0.8571, 0.892], ["O", 0.6547, 0.6034, 0.9763], ["O", 0.7316, 0.4573, 0.9193], ["O", 0.5016, 0.3795, 0.6274], ["Zr", 0.6674, 0.3667, 0.6048], ["O", 0.4441, 0.7563, 0.7364], ["O", 0.5155, 0.0541, 0.7065], ["Zr", 0.4542, 0.7998, 0.5615], ["O", 0.5794, 0.0439, 0.5206], ["O", 0.8145, 0.7519, 0.5156], ["Zr", 0.0941, 0.7637, 0.7814], ["O", 0.0156, 0.4334, 0.7997], ["O", 0.8364, 0.2621, 0.7741], ["O", 0.6642, 0.1423, 0.8345], ["O", 0.5828, 0.864, 0.6775], ["Zr", 0.9641, 0.8641, 0.6771], ["O", 0.5357, 0.7507, 0.9346], ["O", 0.5221, 0.7002, 0.6307], ["O", 0.1181, 0.161, 0.5082], ["O", 0.1169, 0.0707, 0.8617], ["O", 0.5432, 0.9204, 0.5955], ["Zr", 0.9476, 0.4062, 0.5576], ["O", 0.0355, 0.4858, 0.9204]]}, "structure_after_r2scan": {"lattice_angstrom": [[12.012, 0.0, 0.0], [0.0, 12.012, 0.0], [0.0, 0.0, 31.635]], "sites_fractional": [["In", 0.0265, 0.0089, 0.4901], ["In", 0.2687, 0.2788, 0.4917], ["In", 0.0338, 0.5085, 0.4749], ["In", 0.2518, 0.754, 0.47], ["In", 0.474, 0.9731, 0.4731], ["In", 0.7939, 0.2843, 0.4616], ["In", 0.5016, 0.4897, 0.4753], ["In", 0.7233, 0.7258, 0.4623], ["P", 0.142, 0.3712, 0.4304], ["As", 0.3648, 0.1312, 0.4344], ["P", 0.1228, 0.8853, 0.4309], ["As", 0.383, 0.6247, 0.4267], ["P", 0.6278, 0.3731, 0.4262], ["As", 0.8935, 0.1172, 0.4286], ["P", 0.6189, 0.8774, 0.4251], ["As", 0.8876, 0.6207, 0.4272], ["In", 0.0112, 0.2535, 0.3811], ["In", 0.2463, 0.0055, 0.3818], ["In", 0.0081, 0.7555, 0.3806], ["In", 0.2488, 0.5014, 0.3806], ["In", 0.5004, 0.2431, 0.3819], ["In", 0.7506, 0.0071, 0.3806], ["In", 0.5032, 0.7496, 0.3779], ["In", 0.7494, 0.5019, 0.3792], ["P", 0.125, 0.125, 0.3322], ["As", 0.375, 0.375, 0.3322], ["P", 0.125, 0.625, 0.3322], ["As", 0.375, 0.875, 0.3322], ["P", 0.625, 0.125, 0.3322], ["As", 0.875, 0.375, 0.3322], ["P", 0.625, 0.625, 0.3322], ["As", 0.875, 0.875, 0.3322], ["In", 0.004, 0.0, 0.2848], ["In", 0.246, 0.25, 0.2848], ["In", 0.004, 0.5, 0.2848], ["In", 0.246, 0.75, 0.2848], ["In", 0.504, 0.0, 0.2848], ["In", 0.746, 0.25, 0.2848], ["In", 0.504, 0.5, 0.2848], ["In", 0.746, 0.75, 0.2848], ["P", 0.125, 0.375, 0.2373], ["As", 0.375, 0.125, 0.2373], ["P", 0.125, 0.875, 0.2373], ["As", 0.375, 0.625, 0.2373], ["P", 0.625, 0.375, 0.2373], ["As", 0.875, 0.125, 0.2373], ["P", 0.625, 0.875, 0.2373], ["As", 0.875, 0.625, 0.2373], ["In", 0.004, 0.25, 0.1898], ["In", 0.246, 0.0, 0.1898], ["In", 0.004, 0.75, 0.1898], ["In", 0.246, 0.5, 0.1898], ["In", 0.504, 0.25, 0.1898], ["In", 0.746, 0.0, 0.1898], ["In", 0.504, 0.75, 0.1898], ["In", 0.746, 0.5, 0.1898], ["P", 0.125, 0.125, 0.1424], ["As", 0.375, 0.375, 0.1424], ["P", 0.125, 0.625, 0.1424], ["As", 0.375, 0.875, 0.1424], ["P", 0.625, 0.125, 0.1424], ["As", 0.875, 0.375, 0.1424], ["P", 0.625, 0.625, 0.1424], ["As", 0.875, 0.875, 0.1424], ["In", 0.9994, 0.0037, 0.0931], ["In", 0.2453, 0.2502, 0.0919], ["In", 0.0054, 0.4994, 0.095], ["In", 0.2454, 0.7528, 0.0944], ["In", 0.5034, 0.0018, 0.0929], ["In", 0.7496, 0.2403, 0.0941], ["In", 0.4964, 0.5064, 0.0961], ["In", 0.7471, 0.7489, 0.0964], ["P", 0.1217, 0.3795, 0.046], ["As", 0.3761, 0.123, 0.0411], ["P", 0.1256, 0.8787, 0.0454], ["As", 0.3679, 0.6269, 0.0453], ["P", 0.6206, 0.374, 0.0537], ["As", 0.8616, 0.1087, 0.0404], ["P", 0.6285, 0.8696, 0.0471], ["As", 0.8773, 0.628, 0.0501], ["In", 0.9916, 0.2538, 0.0026], ["In", 0.2193, 0.0204, 0.9963], ["In", 0.0044, 0.7504, 0.001], ["In", 0.2308, 0.5146, 0.9953], ["In", 0.4807, 0.2905, 0.0044], ["In", 0.7675, 0.9414, 0.9922], ["In", 0.5288, 0.7223, 0.0043], ["In", 0.7452, 0.4936, 0.0095], ["Zr", 0.174, 0.5809, 0.5632], ["O", 0.8795, 0.8271, 0.9649], ["O", 0.8637, 0.3828, 0.9859], ["O", 0.3161, 0.4319, 0.854], ["O", 0.8191, 0.3789, 0.8574], ["O", 0.0019, 0.1401, 0.7869], ["Zr", 0.9442, 0.9949, 0.8296], ["O", 0.2814, 0.9481, 0.6916], ["O", 0.8922, 0.2908, 0.6984], ["Zr", 0.319, 0.5968, 0.7549], ["O", 0.9298, 0.8418, 0.6127], ["O", 0.7345, 0.2277, 0.9168], ["O", 0.0819, 0.8931, 0.6637], ["O", 0.2546, 0.5362, 0.9252], ["O", 0.5186, 0.305, 0.9405], ["O", 0.7465, 0.924, 0.6647], ["Zr", 0.6209, 0.6058, 0.913], ["Zr", 0.8556, 0.543, 0.8265], ["O", 0.7203, 0.1497, 0.7178], ["O", 0.5284, 0.5633, 0.7403], ["Zr", 0.7904, 0.6575, 0.7285], ["Zr", 0.1754, 0.1349, 0.8055], ["O", 0.3745, 0.8483, 0.5059], ["O", 0.7177, 0.7533, 0.9064], ["O", 0.1978, 0.9974, 0.9303], ["O", 0.2361, 0.2712, 0.9178], ["O", 0.1901, 0.6989, 0.7632], ["O", 0.9743, 0.4945, 0.6223], ["O", 0.5787, 0.7522, 0.565], ["Zr", 0.8641, 0.3624, 0.9234], ["Zr", 0.4467, 0.0856, 0.8492], ["O", 0.0737, 0.458, 0.539], ["O", 0.0384, 0.8816, 0.5405], ["Zr", 0.9276, 0.6614, 0.6184], ["Zr", 0.1538, 0.4271, 0.8272], ["O", 0.2628, 0.4754, 0.6029], ["Zr", 0.8848, 0.1442, 0.7359], ["Zr", 0.3626, 0.3745, 0.918], ["O", 0.378, 0.4151, 0.7523], ["O", 0.3876, 0.3982, 0.5067], ["O", 0.7412, 0.5169, 0.7729], ["O", 0.8624, 0.8414, 0.8267], ["O", 0.9177, 0.6481, 0.7782], ["O", 0.5557, 0.5283, 0.5814], ["O", 0.6581, 0.7281, 0.777], ["O", 0.0773, 0.8561, 0.8311], ["Zr", 0.8749, 0.7978, 0.8973], ["O", 0.7053, 0.5844, 0.8519], ["O", 0.9602, 0.0481, 0.6953], ["O", 0.8695, 0.0204, 0.5198], ["Zr", 0.4233, 0.3468, 0.8115], ["O", 0.6366, 0.595, 0.4954], ["O", 0.7468, 0.4526, 0.5765], ["O", 0.718, 0.9427, 0.5844], ["O", 0.3415, 0.3099, 0.6857], ["Zr", 0.4115, 0.5589, 0.6128], ["O", 0.2453, 0.2617, 0.5583], ["O", 0.287, 0.7691, 0.8837], ["O", 0.4709, 0.1896, 0.7921], ["O", 0.9721, 0.2345, 0.9302], ["O", 0.2859, 0.1083, 0.8511], ["Zr", 0.3029, 0.2975, 0.6182], ["O", 0.5246, 0.7014, 0.8613], ["O", 0.0956, 0.6199, 0.9744], ["O", 0.8851, 0.391, 0.4981], ["O", 0.1589, 0.1709, 0.7299], ["Zr", 0.7247, 0.8833, 0.79], ["Zr", 0.083, 0.6007, 0.9092], ["O", 0.091, 0.0493, 0.5967], ["O", 0.5654, 0.4198, 0.8288], ["Zr", 0.3996, 0.0025, 0.6487], ["O", 0.286, 0.8834, 0.601], ["Zr", 0.7547, 0.3857, 0.724], ["Zr", 0.6362, 0.1773, 0.7782], ["O", 0.9276, 0.646, 0.8718], ["O", 0.7569, 0.7034, 0.6098], ["O", 0.2255, 0.9932, 0.7706], ["Zr", 0.9248, 0.2774, 0.825], ["Zr", 0.1331, 0.9997, 0.7127], ["Zr", 0.1128, 0.8841, 0.6003], ["O", 0.6824, 0.9727, 0.9364], ["O", 0.6441, 0.3917, 0.6707], ["O", 0.1931, 0.4811, 0.77], ["O", 0.247, 0.2862, 0.7952], ["O", 0.4287, 0.9574, 0.8093], ["Zr", 0.6275, 0.0167, 0.696], ["Zr", 0.5849, 0.5941, 0.806], ["Zr", 0.1679, 0.8811, 0.8855], ["Zr", 0.7392, 0.0726, 0.8887], ["O", 0.8133, 0.8332, 0.736], ["O", 0.8255, 0.0278, 0.7813], ["Zr", 0.0045, 0.3563, 0.6557], ["Zr", 0.8586, 0.887, 0.5529], ["O", 0.1407, 0.2698, 0.632], ["Zr", 0.4823, 0.4067, 0.7008], ["Zr", 0.3819, 0.9354, 0.7506], ["O", 0.8843, 0.9663, 0.891], ["Zr", 0.6159, 0.3237, 0.888], ["O", 0.1585, 0.6334, 0.5017], ["O", 0.3942, 0.5585, 0.6816], ["O", 0.9514, 0.2866, 0.5918], ["O", 0.8251, 0.5124, 0.6974], ["O", 0.0934, 0.6934, 0.5981], ["Zr", 0.6974, 0.6239, 0.5557], ["O", 0.5671, 0.0857, 0.6436], ["Zr", 0.5067, 0.6992, 0.6974], ["O", 0.8671, 0.1407, 0.8535], ["Zr", 0.6067, 0.0671, 0.579], ["O", 0.3505, 0.1384, 0.622], ["Zr", 0.0891, 0.1941, 0.5715], ["O", 0.1139, 0.1457, 0.9789], ["O", 0.6674, 0.6974, 0.6843], ["O", 0.6167, 0.0032, 0.7633], ["O", 0.0873, 0.2679, 0.8487], ["O", 0.1648, 0.5856, 0.8523], ["Zr", 0.2233, 0.3291, 0.7299], ["O", 0.9154, 0.7075, 0.6814], ["O", 0.4771, 0.9925, 0.8992], ["O", 0.0296, 0.8848, 0.7428], ["O", 0.449, 0.2679, 0.8702], ["O", 0.0559, 0.7817, 0.9143], ["O", 0.6673, 0.9413, 0.8502], ["O", 0.3534, 0.3933, 0.9825], ["O", 0.4729, 0.5195, 0.9043], ["O", 0.592, 0.3234, 0.7449], ["Zr", 0.1211, 0.1607, 0.9123], ["Zr", 0.3508, 0.616, 0.8733], ["Zr", 0.6373, 0.817, 0.626], ["O", 0.6373, 0.2333, 0.5793], ["O", 0.3339, 0.6566, 0.5664], ["O", 0.8853, 0.6022, 0.558], ["O", 0.3998, 0.5952, 0.8095], ["O", 0.1093, 0.4093, 0.6973], ["Zr", 0.5695, 0.8565, 0.8963], ["O", 0.642, 0.6057, 0.9788], ["O", 0.7014, 0.4511, 0.9217], ["O", 0.4567, 0.3885, 0.6283], ["Zr", 0.6219, 0.3771, 0.6066], ["O", 0.3978, 0.7626, 0.741], ["O", 0.4553, 0.0497, 0.7114], ["Zr", 0.414, 0.8094, 0.5668], ["O", 0.5378, 0.0458, 0.5251], ["O", 0.7779, 0.7675, 0.5217], ["Zr", 0.0472, 0.7572, 0.7817], ["O", 0.9857, 0.4349, 0.809], ["O", 0.8028, 0.2715, 0.7768], ["O", 0.6349, 0.1676, 0.8458], ["O", 0.5338, 0.8708, 0.6809], ["Zr", 0.91, 0.8785, 0.6824], ["O", 0.5114, 0.7503, 0.9407], ["O", 0.4738, 0.7125, 0.6327], ["O", 0.1029, 0.1557, 0.5095], ["O", 0.09, 0.0484, 0.8594], ["O", 0.4998, 0.9293, 0.6006], ["Zr", 0.9101, 0.4308, 0.5599], ["O", 0.9981, 0.4613, 0.9092]]}, "definitions": "The barrier for holes is the channel's valence edge less the insulator's, and that for electrons is the insulator's conduction edge less the channel's. By our own rule, the glass's valence edge passes over one filled level for every 20 anions, which in oxides usually puts it 0.2 to 0.7 eV under the highest, and with nitrogen can put it further. Its conduction edge passes over up to as many empty levels that are spread over fewer than ten atoms.", "run_times": ["r²SCAN and HSE06 on the channel's crystal in our DFT code (8 atoms): 118 s on 16 vCPUs (AMD EPYC).", "melt, quench and vibrations of the glass with PET-MAD, 6 runs (99 atoms): 888 to 1,535 s each on 4 vCPUs (AMD EPYC, Intel Xeon).", "r²SCAN relaxation of the glass in our DFT code, 6 runs (99 atoms): 70 to 394 s each on 16 vCPUs (AMD EPYC, Intel Xeon).", "levels of the glass in our DFT code, once with HSE06 and twice with dielectric-dependent PBE0, 6 runs (99 atoms): 195 to 486 s each on 16 vCPUs (AMD EPYC, Intel Xeon).", "melt and quench of the insulator on the channel with PET-MAD, 10 runs (244 atoms): 581 to 1,944 s each on 16 vCPUs (AMD EPYC, Intel Xeon).", "r²SCAN relaxation of the stack in our DFT code, 10 runs (244 atoms): 250 to 656 s each on 16 vCPUs (AMD EPYC, Intel Xeon)."]}